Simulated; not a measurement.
{"formula": "CsMgZn3P3", "space_group": "Pmm2", "property": "effective masses", "method": {"name": "r²SCAN without spin–orbit coupling or phonons, as the bare bands' conductivity masses, averaged over each edge's carriers at 300 K", "program": "The DFT code and BoltzTraP2 26.3.1", "known_error": "In our tests against HSE06 with spin–orbit coupling, r²SCAN's mean masses were 8% off for the electrons of 12 semiconductors and 13% off for the holes of nine, which were mostly too light."}, "notes": ["A carrier's mass is the harmonic mean over directions.", "The distance to the next band is the least at one k-point, among the states within 0.1 eV of the edge."], "values": {"electron_mass_mₑ": 0.28, "electron_masses_by_direction_mₑ": {"along b": 0.18, "along a": 0.21, "along c": 5.2}, "electron_density_of_states_mass_mₑ": 0.48, "effective_density_of_conduction_states_at_300_K_per_cm3": 8.2e+18, "conduction_bottom_at": "Γ", "distance_to_the_next_conduction_band_eV": 0.83, "hole_mass_mₑ": 1.2, "hole_masses_by_direction_mₑ": {"along a": 0.93, "along b": 1.1, "along c": 2.2}, "hole_density_of_states_mass_mₑ": 2.8, "effective_density_of_valence_states_at_300_K_per_cm3": 1.2e+20, "valence_top_at": "Γ", "distance_to_the_next_valence_band_eV": 0.0}, "structure": {"cell": {"a": 4.078, "b": 4.179, "c": 10.462}, "sites": [["Cs", "1a", 0, 0, 0], ["Mg", "1c", 0.5, 0, 0.3558], ["Zn", "1b", 0, 0.5, 0.3481], ["Zn", "1b", 0, 0.5, 0.6561], ["Zn", "1c", 0.5, 0, 0.656], ["P", "1a", 0, 0, 0.5075], ["P", "1d", 0.5, 0.5, 0.2278], ["P", "1d", 0.5, 0.5, 0.7748]], "relaxed_in": "r²SCAN", "starting_structure": "a calculated one from the Open Quantum Materials Database"}, "ground_state": {"method": "r²SCAN", "program": "dft", "energy_above_hull_meV_per_atom": 6, "magnetic_order": "none"}, "notes_on_the_results": {"notes": ["Two bands meet at the valence top, to within 5 meV.", "The remaining notes are on the crystal's structure and ground state.", "At its size, the gap in r²SCAN is typically 20 to 40% too narrow, by our tests, and can be under half the real one."]}, "run_times": {"this_property": ["r²SCAN single point with band energies (8 atoms, 128 k-points, bands at 64 k-points): 29 s on 4 vCPUs (Intel Xeon).", "r²SCAN single point with band energies, 5 runs (8 atoms, 128 k-points): from 10 s (bands at 246 k-points) to 14 s (bands at 320 k-points) on 16 vCPUs, summing to 55 s.", "BoltzTraP2, band interpolation and Boltzmann transport (8 atoms, 4 bands, 703 irreducible k-points): 25 s on 4 vCPUs (AMD EPYC).", "Together these used 18 vCPU-minutes."]}}